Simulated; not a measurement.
{"formula": "Sc2FeIr9", "space_group": "P4/mmm", "property": "Mössbauer parameters", "of": {"nucleus": "193Ir"}, "method": {"name": "r²SCAN", "program": "dft", "known_error": "These runs use the DFT code's usual PAW data, as the ground state did."}, "notes": ["The hyperfine field rests on the calculated magnetic order, leaves out its orbital and dipolar parts, which can be as large, and isn't given as a value. It has hardly been tested at this nucleus, and may be several times off.", "Spin–orbit coupling is left out, which can move the gradients at and beside Ir. In our tests it moved some heavy elements' by next to nothing, and Bi's in Bi₂Se₃ by over half.", "The gradients are those of the magnetic state, whose order, uneven filling of the orbitals or slight distortion can give a site a gradient or an asymmetry that the structure's symmetry forbids.", "A range runs over a site's atoms, which the magnetic state makes differ.", "The remaining notes are on the crystal's structure and ground state.", "r²SCAN puts the magnetic metals Cr, Fe and Co too low in energy beside many of their compounds, so one that has been made can seem unstable, most of all where that element is among its competing phases.", "r²SCAN can give a metal moments that are too large, or that the real one lacks, and can choose the wrong order."], "caution": "Some of these results are doubtful; see the notes after them.", "structure": {"cell": {"a": 3.876, "c": 11.685}, "sites": [["Sc", "2g", 0, 0, 0.3314], ["Fe", "1a", 0, 0, 0], ["Ir", "1c", 0.5, 0.5, 0], ["Ir", "2e", 0, 0.5, 0.5], ["Ir", "2h", 0.5, 0.5, 0.3309], ["Ir", "4i", 0, 0.5, 0.1577]], "relaxed_in": "r²SCAN", "starting_structure": "a calculated one from the Alexandria database"}, "values": {"sites": {"Ir1": {"isomer_shift_mm_per_s": 0.53, "quadrupole_splitting_mm_per_s": -0.18, "Vzz_1e21_V_per_m2": -1.12, "asymmetry": 0.37, "Vzz_axis": "along c", "contact_hyperfine_field_T": null}, "Ir2": {"isomer_shift_mm_per_s": 0.73, "quadrupole_splitting_mm_per_s": -1.26, "Vzz_1e21_V_per_m2": -8.08, "asymmetry": {"from": 0.2, "to": 0.24}, "Vzz_axis": "at right angles to c", "contact_hyperfine_field_T": null}, "Ir3": {"isomer_shift_mm_per_s": 0.65, "quadrupole_splitting_mm_per_s": -2.04, "Vzz_1e21_V_per_m2": -13.3, "asymmetry": 0.01, "Vzz_axis": "along c", "contact_hyperfine_field_T": null}, "Ir4": {"isomer_shift_mm_per_s": 0.49, "quadrupole_splitting_mm_per_s": {"from": -0.94, "to": -0.89}, "Vzz_1e21_V_per_m2": {"from": -6.04, "to": -5.74}, "asymmetry": {"from": 0.21, "to": 0.23}, "Vzz_axis": "at right angles to c", "contact_hyperfine_field_T": null}}, "mean_isomer_shift_mm_per_s": 0.58}, "ground_state": {"method": "r²SCAN", "program": "dft", "energy_above_hull_meV_per_atom": 27, "magnetic_order": "antiferromagnetic"}, "notes_on_the_results": {"notes": ["The parameters are for atoms at rest. Velocities are for the γ ray of 73 keV. The splitting has the sign of eQVzz, for the ground level's tabulated quadrupole moment Q of +751 mb (Stone, IAEA, INDC(NDS)-0833, 2021). A site's number counts its element's sites in the structure's order.", "At Ir1, a coarser mesh of k-points changes the quadrupole splitting by 0.03 mm/s.", "At Ir1 the calculation gives a contact hyperfine field of zero.", "At Ir2, a coarser mesh of k-points changes the quadrupole splitting by 0.08 mm/s.", "At Ir2 the calculation gives a contact hyperfine field of zero.", "At Ir3 the calculation gives a contact hyperfine field of zero.", "At Ir4 the calculation gives a contact hyperfine field of size 0.0 to 2.8 T.", "By Löwdin's projections in the DFT code, Ir2's d orbitals hold 7.96 electrons, and dxy + dx²−y² − (dxz + dyz)/2 − dz² is +0.15, with z along the axis of Vzz; Ir3's d orbitals hold 7.98 electrons, and dxy + dx²−y² − (dxz + dyz)/2 − dz² is +0.14, with z along the axis of Vzz; Ir4's d orbitals hold 7.96 electrons, and dxy + dx²−y² − (dxz + dyz)/2 − dz² is +0.13, with z along the axis of Vzz. These counts move charge from anions to cations, so they compare only between sites with like neighbours, and to about 0.03 electron. A positive imbalance makes Vzz more positive, but uneven p orbitals, which aren't counted, often outweigh it.", "The isomer shift is against Ir metal, from the density at the nucleus by a straight line that is fitted to the measured shifts of 7 sites. So few sites make the known error itself unsure, and five of them are complex ions, which we calculated in salts of our own choice."]}, "run_times": {"this_property": ["r²SCAN single point with electric field gradients (24 atoms, 528 k-points, spin-polarised): 2.2 min on 16 vCPUs (Intel Xeon).", "r²SCAN single point with electric field gradients on a coarser k-mesh as a check (24 atoms, 320 k-points, spin-polarised): 5.5 min on 16 vCPUs (Intel Xeon).", "r²SCAN single point (24 atoms, 320 k-points, spin-polarised): 1.9 min on 16 vCPUs (Intel Xeon).", "Together these used 2.5 vCPU-hours."]}}